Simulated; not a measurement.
{"formula": "Hf3Ni2Si3", "space_group": "Cmcm", "property": "electric field gradients and quadrupole couplings", "method": {"name": "r²SCAN", "program": "our DFT code", "known_error": "In our tests on 74 crystals, 83 quadrupole couplings of various elements lay typically 10% from the measured ones, and within 25% four times in five, though small ones can be far off."}, "notes": ["The gradients are for atoms at rest. Vzz is the tensor's principal value of largest size. A coupling is the size of eQVzz/h, for the isotope's tabulated quadrupole moment Q (Stone, IAEA, INDC(NDS)-0833, 2021). A site's number counts its element's sites in the structure's order.", "Spin–orbit coupling is left out, which can move the gradients at and beside Hf. In our tests it moved some heavy elements' by next to nothing, and Bi's in Bi₂Se₃ by over half.", "The gradient at Ni is less sure than the known error says. In our repeats of gradients over 0.3 × 10²¹ V/m² that passed our other checks, our DFT code's and VASP's sizes differed by over a quarter at 17 of 48 sites of Ni and 12 of 44 of Ir, against 4% of all others."], "caution": "Some of these results are doubtful; see the notes after them.", "values": {"sites": {"Hf1": {"Vzz_1e21_V_per_m2": 8.62, "asymmetry": 0.6, "Vzz_axis": "along a", "isotope": "177Hf", "quadrupole_coupling_size_MHz": 702, "highest_NQR_line_MHz": 145}, "Hf2": {"Vzz_1e21_V_per_m2": 6.58, "asymmetry": 0.49, "Vzz_axis": "along a", "isotope": "177Hf", "quadrupole_coupling_size_MHz": 536, "highest_NQR_line_MHz": 112}, "Ni": {"Vzz_1e21_V_per_m2": 1.61, "asymmetry": 0.08, "isotope": "61Ni", "quadrupole_coupling_size_MHz": 6.29, "highest_NQR_line_MHz": 3.15}, "Si1": {"Vzz_1e21_V_per_m2": -1.8, "asymmetry": 0.03}, "Si2": {"Vzz_1e21_V_per_m2": 2.74, "asymmetry": 0.14}}}, "structure": {"cell": {"a": 3.825, "b": 9.801, "c": 12.854}, "sites": [["Hf", "4c", 0, 0.1336, 0.25], ["Hf", "8f", 0, 0.4264, 0.1177], ["Ni", "8f", 0, 0.2814, 0.5881], ["Si", "4c", 0, 0.8385, 0.25], ["Si", "8f", 0, 0.1118, 0.0407]], "relaxed_in": "r²SCAN", "starting_structure": "a measured one from the Crystallography Open Database"}, "ground_state": {"method": "r²SCAN", "program": "our DFT code", "energy_above_hull_meV_per_atom": 0, "magnetic_order": "none"}, "notes_on_the_results": {"notes": ["At Ni, Si1 and Si2, a coarser mesh of k-points may change the gradient by up to a quarter, or by 0.04 × 10²¹ V/m² where it is small."]}, "run_times": {"this_property": ["Our DFT code, r²SCAN single point with electric field gradients, 2 runs (16 atoms): 20 s (450 k-points) and 40 s (882 k-points) on 16 vCPUs (AMD EPYC)."]}}